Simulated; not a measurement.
{"formula": "KAcSnO4", "space_group": "I4mm", "property": "refractive index and optical absorption", "method": {"name": "r²SCAN by independent particles, moved to HSE06's gap, without excitons, local fields, phonons or spin–orbit coupling", "program": "dft", "known_error": "In our tests on 54 crystals with direct gaps over 1.2 eV, it missed the refractive index measured below the gap by 3% on average, while Abbe numbers were about a quarter too high, and absorption near the edge was often only half the measured."}, "notes": ["The remaining notes are on the crystal's structure and ground state.", "The gap in r²SCAN is typically 20 to 30% too narrow, by our tests."], "caution": "Some of these results are doubtful; see the notes after them.", "values": {"refractive_index_at_long_wavelengths": 1.91, "electronic_permittivity": 3.64, "refractive_index_at_589_nm": 1.94, "refractive_index_at_589_nm_by_polarisation": {"across c": 1.93, "along c": 1.96}, "birefringence_at_long_wavelengths": 0.03, "birefringence_at_589_nm": 0.032, "abbe_number": 39, "onset_of_direct_absorption_at_1_per_μm_eV": 4.87, "onset_above_band_gap_eV": 0.32, "onset_of_direct_absorption_at_10_per_μm_eV": 5.32, "direct_absorption_at_589_nm_per_μm": 0, "efficiency_of_an_ideal_solar_cell_0.5_μm_thick_by_direct_absorption_percent": 0.0}, "structure": {"cell": {"a": 4.083, "c": 12.929}, "sites": [["K", "2a", 0, 0, 0], ["Ac", "2a", 0, 0, 0.2944], ["Sn", "2a", 0, 0, 0.6368], ["O", "2a", 0, 0, 0.481], ["O", "2a", 0, 0, 0.8015], ["O", "4b", 0, 0.5, 0.1583]], "relaxed_in": "r²SCAN", "starting_structure": "a calculated one from the Alexandria database"}, "ground_state": {"method": "r²SCAN", "program": "dft", "energy_above_hull_meV_per_atom": 1, "magnetic_order": "none"}, "notes_on_the_results": {"notes": ["Every transition is moved up by 0.92 eV, which makes the least direct gap 4.85 eV, as in HSE06. The band gap in HSE06 is 4.55 eV, and without phonons nothing is absorbed between the two.", "The transition across r²SCAN's least direct gap, at Γ, is allowed: its Kane energy 2|p|²/m is 3.61 eV, as a mean over polarisations (5.4 across c and 0.00 along c). That is summed over the 2 transitions within about 0.03 eV of the lowest.", "Some polarisation reaches 1 per μm at 4.86 eV, and at 5.00 eV all of them do, a spread of 0.14 eV. By axis, it is first reached at 4.86 eV across c and 5.00 eV along c.", "Up to 12 eV, the mean ε₂, smoothed by 0.1 eV, has peaks of 4.7 at 7.6 eV and 5.1 at 9.8 eV.", "Spin–orbit coupling, which is left out, narrows the least direct gap by 0.12 eV, and may move the onsets by as much.", "The onsets share the error of HSE06's gap. In our tests on crystals other than halides to which it gave 4 to 6 eV, HSE06 missed 14 measured band gaps by 0.4 eV on average, nearly always too narrow, and 28 edges of absorption by as much, either way."]}, "run_times": {"this_property": ["HSE06 single point with band energies (7 atoms, 75 k-points, bands at 6 k-points): 26 s on 16 vCPUs (Intel Xeon).", "r²SCAN single point with independent-particle optics, 2 runs (7 atoms, 147 k-points): 11 s (1 k-point for the optics, 26 empty bands) and 78 s (36 empty bands, k·p interpolation between the k-points) on 4 vCPUs (Intel Xeon).", "Together these used 13 vCPU-minutes."]}}